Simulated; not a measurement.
{"conductor": "IrSi (MnP type)", "space_group": "Pnma (62)", "shape": "a free-standing wire along [100]", "atoms_in_the_bare_cut's_repeat": "Ir14Si14", "nominal_diameter_nm_at_r²SCAN's_lattice": 0.95, "series": ["The wires of IrSi (MnP type) along [100]"], "about": "The ballistic conductance counts the channels that are open along the current, with the atoms at rest. It's the most that this perfect periodic structure could pass, with ideal contacts, and isn't a resistivity: a real line conducts far less once it's longer than a mean free path, and roughness can scatter its surface's states most.", "method": "Plane-wave PAW DFT in VASP, in r²SCAN, PBEsol, RPBE and PBEsol+SOC, at 450 eV, with the datasets Si and Ir, about 11 Å of vacuum and no dipole correction. The structure is r²SCAN's, and in PBEsol and RPBE it's scaled evenly to that method's own bulk volume, without being relaxed again. PBEsol+SOC adds spin–orbit coupling to PBEsol's converged potential, without further self-consistency. The self-consistent run, which gives the work function, has a Gaussian smearing of 0.06 eV, and k-points that span 60 Å or more. In its fixed potential we took the bands and their slopes at 39 k-points in r²SCAN, on a mesh that is 4 times as fine near the Fermi level. Our own script then continued each level linearly across its cell of that mesh, found the chemical potential at 300 K, and averaged the number of open channels over the electrons' energies. The bulk's values are calculated likewise, along the same direction. The nominal diameter and cross-section are those of a cylinder that holds the conductor's atoms at the bulk's mean volume for an atom. The excess energy is at 0 K, over as much of the bulk crystal as its atoms make. 1 fΩ m² is 10⁻¹⁵ Ω m², and one quantum is 77.5 µS.", "structure_found_by": "Of the round cuts of about this diameter through the crystal, we took the one that breaks the fewest bonds for its girth and keeps near the formula, by a count of bonds and not by DFT. It keeps r²SCAN's bulk lattice along its axis, in the shortest repeat. PBEsol relaxed all its atoms, both as cut and from a shaken start with no symmetry. The shaken one ended no lower, to within 9 meV, so r²SCAN then relaxed the other. Longer repeats and other packings weren't searched, so it needn't be the lowest form, and a real wire might reconstruct or break up. r²SCAN's relaxation has 0.1 eV of smearing, and k-points that span 80 Å or more. With those it also tried a start with parallel moments and one with mixed signs. No moment of 0.1 μB stayed that lowers the cell by 3 meV, so the final runs start with no spin. r²SCAN was also searched again with its final run's settings, from parallel and mixed moments, and the lowest settled state is taken if it's over 3 meV lower, in that method alone and with no further relaxation.", "tests": "Our sums gave free electrons' exact conductance within 1% in one, two and three dimensions, but they can miscount at a node or a small gap, usually upwards, unless the mesh there is very fine. Several metals' bulk conductances are within about 1% of those that a second code, our DFT code, gave by another method, and CoSi's and CuAl2's within 3%. A finer mesh moved most tested bulks' by at most about 1%. In six wires, of Cu, Ru, Mo, NiAl, CoSi and NbAs, a cutoff of 600 eV, 5 Å more vacuum or denser k-points in the self-consistent run moved r²SCAN's conductance by at most 1.3%, its excess energy by 0.2% and its work function by 0.09 eV (2%). Two other settings matter more. ", "lab_check": "The conductance hasn't been checked against measurements. The work functions missed our check, on 24 clean faces of ten elements, in films of 1.5 nm or more, against Derry, Kern and Worth's recommended values (as arXiv:1902.07811 quotes them). On average r²SCAN's were 0.28 eV (5.9%) off, PBEsol's 0.20 eV (4.2%) and RPBE's 0.41 eV (8.7%), mostly too low, where our mark was 5%. Their changes between faces were 38 to 43% off, against a mark of 35%, though about 89% had the right sign.", "doubts": ["Some of these results are doubtful; see the notes after them."], "results": {"r²SCAN": {"ballistic_conductance_along": {"[100]": {"in_quanta_of_2e2_over_h": 2.2, "per_area_of_the_cross_section_per_fOhm_m2": 0.238, "the_bulk's_per_fOhm_m2": 0.188, "over_the_bulk's": 1.26, "quanta_with_the_chemical_potential_shifted_by_eV": {"-0.2": 4.39, "-0.1": 2.14, "+0.1": 2.88, "+0.2": 2.22}, "conductivity_over_the_bulk's_if_all_states_had_one_lifetime": 0.955}}, "the_bulk's_density_of_states": 0.323, "work_function_eV": 4.99, "excess_energy_eV_per_atom": 0.79, "excess_energy_per_nominal_surface_J_m2": 2.13}, "PBEsol": {"lengths_scaled_by": 0.9965, "ballistic_conductance_along": {"[100]": {"in_quanta_of_2e2_over_h": 2.2, "per_area_of_the_cross_section_per_fOhm_m2": 0.24, "the_bulk's_per_fOhm_m2": 0.2, "over_the_bulk's": 1.2, "quanta_with_the_chemical_potential_shifted_by_eV": {"-0.2": 4.27, "-0.1": 2.56, "+0.1": 2.82, "+0.2": 2.2}, "conductivity_over_the_bulk's_if_all_states_had_one_lifetime": 0.901}}, "density_of_states_at_the_chemical_potential_per_eV_and_atom_of_the_conductor": 0.63, "the_bulk's_density_of_states": 0.352, "work_function_eV": 4.99, "excess_energy_eV_per_atom": 0.83, "excess_energy_per_nominal_surface_J_m2": 2.25}, "RPBE": {"lengths_scaled_by": 1.0094, "ballistic_conductance_along": {"[100]": {"in_quanta_of_2e2_over_h": 2.21, "per_area_of_the_cross_section_per_fOhm_m2": 0.235, "the_bulk's_per_fOhm_m2": 0.197, "over_the_bulk's": 1.19, "quanta_with_the_chemical_potential_shifted_by_eV": {"-0.2": 4.27, "-0.1": 2.52, "+0.1": 2.92, "+0.2": 2.11}, "conductivity_over_the_bulk's_if_all_states_had_one_lifetime": 0.945}}, "density_of_states_at_the_chemical_potential_per_eV_and_atom_of_the_conductor": 0.598, "the_bulk's_density_of_states": 0.371, "work_function_eV": 4.83, "excess_energy_eV_per_atom": 0.654, "excess_energy_per_nominal_surface_J_m2": 1.73}, "PBEsol+SOC": {"lengths_scaled_by": 0.9965, "ballistic_conductance_along": {"[100]": {"in_quanta_of_2e2_over_h": 1.43, "per_area_of_the_cross_section_per_fOhm_m2": 0.156, "the_bulk's_per_fOhm_m2": 0.193, "over_the_bulk's": 0.808, "quanta_with_the_chemical_potential_shifted_by_eV": {"-0.2": 3.04, "-0.1": 2.2, "+0.1": 2.06, "+0.2": 2.1}, "conductivity_over_the_bulk's_if_all_states_had_one_lifetime": 0.425}}, "density_of_states_at_the_chemical_potential_per_eV_and_atom_of_the_conductor": 0.623, "the_bulk's_density_of_states": 0.356}}, "agreement_on_the_conductance_per_area": {"[100]": {"range_across_methods_as_percent_of_their_mean": 39, "it_is": "above the bulk's in some methods, and below it in others"}}, "inside_the_wire": {"about": "In r²SCAN. The shares of the conductance along [100] weigh each state by its projections on the atoms' spheres, which favour d orbitals.", "a_bond_joins_atoms_of_the_ideal_cut_within_A": 2.89, "percent_of_the_bulk's_bonds_lost": 21, "mean_change_in_a_bond's_length_percent": -1.5, "widest_distance_across_between_nuclei_A": 8.8, "percent_of_atoms_that_lost_a_bond": 71, "percent_of_the_conductance_on_those": 89}, "structure_in_r²SCAN": {"repeat_A": [[5.5489, 0.0, 0.0]], "currents'_directions": {"[100]": [1.0, 0.0, 0.0]}, "atoms_A": [["Ir", -0.045, 5.25, 9.177], ["Ir", 2.727, 5.25, 9.546], ["Si", 3.865, 5.25, 7.424], ["Si", 1.698, 3.437, 8.417], ["Si", 1.698, 7.063, 8.417], ["Si", 4.503, 3.5, 10.472], ["Si", 4.503, 7.0, 10.472], ["Si", 1.073, 5.25, 11.325], ["Ir", -0.068, 3.412, 6.704], ["Ir", -0.068, 7.087, 6.704], ["Ir", 0.107, 1.871, 9.238], ["Ir", 0.107, 8.629, 9.238], ["Ir", 2.755, 3.608, 6.168], ["Ir", 2.755, 6.892, 6.168], ["Ir", 2.878, 1.893, 9.766], ["Ir", 2.878, 8.607, 9.766], ["Si", 3.796, 2.015, 7.665], ["Si", 3.796, 8.485, 7.665], ["Ir", 2.67, 3.652, 12.082], ["Ir", 2.67, 6.848, 12.082], ["Si", 1.032, 5.25, 5.624], ["Si", 1.072, 1.974, 11.389], ["Si", 1.072, 8.526, 11.389], ["Ir", -0.058, 3.68, 12.575], ["Ir", -0.058, 6.82, 12.575], ["Si", 3.851, 5.25, 13.335], ["Si", 4.527, 3.972, 4.613], ["Si", 4.527, 6.528, 4.613]]}, "notes_on_the_results": {"doubts": ["In PBEsol+SOC the conductance changes by over half within 0.1 eV of the chemical potential, so a small error in the levels would move it much."]}, "run_times": ["r²SCAN relaxation of a bulk crystal, in VASP, 2 runs (8 atoms): 68 to 396 s each on 16 vCPUs (AMD EPYC).", "r²SCAN bands of a bulk crystal, in VASP (8 atoms): 623 s on 32 vCPUs (AMD EPYC).", "PBEsol relaxation of a bulk crystal, in VASP, 2 runs (8 atoms): 51 to 245 s each on 16 vCPUs (AMD EPYC).", "PBEsol bands of a bulk crystal, in VASP (8 atoms): 391 s on 32 vCPUs (AMD EPYC).", "RPBE relaxation of a bulk crystal, in VASP, 2 runs (8 atoms): 37 to 242 s each on 16 vCPUs (AMD EPYC).", "RPBE bands of a bulk crystal, in VASP (8 atoms): 320 s on 32 vCPUs (AMD EPYC).", "PBEsol bands with spin–orbit coupling of a bulk crystal, in VASP (8 atoms): 1,345 s on 32 vCPUs (Intel Xeon).", "PBEsol relaxation of a wire, in VASP, 2 runs (28 atoms): 91 to 584 s each on 32 vCPUs (AMD EPYC, Intel Xeon).", "PBEsol relaxation of a wire, in VASP, which ended unfinished (28 atoms): 1,314 s on 32 vCPUs (AMD EPYC).", "r²SCAN relaxation of a wire, in VASP (28 atoms): 961 s on 32 vCPUs (Intel Xeon).", "r²SCAN single point of a wire, in VASP, 4 runs (28 atoms): 999 to 1,215 s each on 32 vCPUs (AMD EPYC, Intel Xeon).", "r²SCAN bands of a wire, in VASP (28 atoms): 1,298 s on 32 vCPUs (AMD EPYC).", "r²SCAN single point of a bulk crystal, in VASP (8 atoms): 252 s on 16 vCPUs (AMD EPYC).", "PBEsol bands of a wire, in VASP (28 atoms): 1,076 s on 32 vCPUs (AMD EPYC).", "PBEsol single point of a bulk crystal, in VASP (8 atoms): 129 s on 16 vCPUs (Intel Xeon).", "RPBE bands of a wire, in VASP (28 atoms): 730 s on 32 vCPUs (AMD EPYC).", "RPBE single point of a bulk crystal, in VASP (8 atoms): 112 s on 16 vCPUs (AMD EPYC).", "PBEsol bands with spin–orbit coupling of a wire, in VASP (28 atoms): 3,768 s on 32 vCPUs (AMD EPYC)."]}